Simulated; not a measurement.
{"title": "Solution and diffusion of F in amorphous Ta₇₅Si₂₅", "host": "amorphous Ta₇₅Si₂₅", "guest": "F", "method": "Plane-wave PAW DFT in VASP 6.6.1, as means over periodic cells of 100 to 120 atoms that learned potentials quenched. The learned potential PET-MAD-S 1.6 mapped the guest's sites and hops. r²SCAN chose among them, and relaxed the lowest site and the highest saddle. PBEsol and RPBE are single points on those structures, scaled to their own volumes of the host, and may themselves prefer others. The searches, relaxations and vibrations used 400 eV, the k-point (¼, ¼, ¼), Gaussian smearing of 0.15 eV and, for most elements, cheaper PAW files. The final single points used 500 eV, a shifted 2×2×2 mesh and smearing of 0.1 eV, extrapolated to none, with the files F_GW_new, Si, Ta_pv. Atoms were moved without spin. r²SCAN's final run was repeated from starting moments for the glass alone, and for another structure if that or a rough test of its own gained over 0.01 eV. The lower counts, and the other methods have no spin. r²SCAN favours moments, so a few μB in a cell needn't mean that the real glass is magnetic. The potential's own forces on the glass alone were subtracted from it, and we added weak springs against the glass's rearrangements, which it puts too low. Sites and tops were ranked by DFT's single points, less the potential's estimate of their further relaxation, and it also chose the steps of DFT's relaxations. The highest saddle was converged on DFT's forces, has a negative curvature along its mode, and was relaxed to both sides. The energies of the other sites and tops are r²SCAN's single points at structures that the potential relaxed, and so are too high, and can lie over the converged saddle. The chain's neighbours and jumps are all the potential's, and its sample of places is spread evenly over the potential's ranking.", "lab_check": "This sort of case hasn't been checked against measurements. For H in metallic glasses, the same calculation mostly gave barriers that were too high, by 30 to 80%, and too low a D.", "known_errors": "Six cells with H, O or F were repeated in r²SCAN in four ways: on a 3×3×3 mesh, at 600 eV with more exact PAW files, relaxed on the final settings, and in a second program (our DFT code). The activation energy of diffusion moved by at most 0.08 eV or 6%, and the solution energy by at most 0.03 eV or 14% for H, and 0.11 eV or 3% for O and F. The search can err by more. A harder map, from another seed, changed neither energy in three cells with H. In six with O or F it left the solution energy alone, and changed the activation energy by −7 to +3%, or once by −13% through a fall of the glass's own. In three with Cl it moved the solution energy by −0.9 to +0.2 eV (up to 70%), and the activation energy by −8 to +39%. Relaxing four more sites in DFT gave a lower total energy in 2 of 12 cells with O or F, by 8 and 24% of the activation energy, perhaps through falls of the glass's own. No other guest had these tests. They came before a further search, with the guest in each host atom's place, which a cell names if it had it. Between the cells of one glass, the activation energy of diffusion has a standard deviation of about 15%. The solution energy's is 0.06 eV for H in alloys and 0.2 eV in nitrides and carbides (of a typical 0.4 eV), 0.2 to 0.3 eV for N, O and F (about 10%), 0.3 to 0.4 eV for B, C and Cl (35 to 50%), and 0.2, 0.45 and 0.7 eV for He, S and Ar (about 20%). Br's is 0.7 eV, as large as its typical value. A smaller difference between two hosts may be chance.", "the_host": {"cells": "3 periodic cells with no surface, chosen from four or five for a low energy and no strong Bragg peak, though so small a cell can be partly ordered or demixed. Learned potentials quenched them from the melt (NEP89, under 1 GPa, at about 4 and 60 K/ps). The learned PET-MAD-S 1.6 annealed each briefly and kept whichever of 770 or more local disturbances, swaps of unlike atoms among them, lowered it, and r²SCAN relaxed it to about zero stress, in our DFT code, which also gave its density and modulus. Such a glass can still settle further, and a deposited film can be more porous, less pure or crystalline.", "atoms_in_a_cell": {"Si": 25, "Ta": 75}, "density_g_cm3": 13.92, "rough_bulk_modulus_GPa": 210.0}, "definitions": "The guest is one added, neutral atom in a cell of fixed size. No atom is taken out, so a slow reaction with the film could end lower. Its solution energy is that of the lowest site found, over the glass and one atom's share of F₂ gas, in the same method. The activation energy of permeation is that of the highest saddle on the lowest chain of hops found that repeats without end, in whichever direction is easiest, from the same zero, and can be negative. That of diffusion is the difference of the two. Both are for a dilute guest that has found the lowest site, with no pores, surfaces or other guests, and none of the three includes vibrations. A chain restores the glass once in each period, so any easier way that leaves it changed, as by trading places with its atoms, is missed. Sites at which the potential shows that the glass has had a fall of its own aren't used. Where DFT still finds that the glass's moves at the site or the saddle lower it without the guest, that energy counts from the lower glass. The guest's own damage can hide such a fall, and none is taken out of the total energies of the chain and the other places. Vibrations are the guest's own, harmonic, with the host held, and at the saddle the two highest count. All three can be real there, since the unstable mode also moves the host. A zero-point term is to be added to its energy. D can be off by several orders of magnitude, and by most when cold. It's the chain's mean squared jump times the quantum harmonic rate from the lowest site over the highest saddle, with no tunnelling, no other sites filled and no other saddles. Its mean over the cells is geometric. A partial volume comes from the rise in pressure and the host's rough bulk modulus, and so does the estimated change at a relaxed volume, which isn't included in any value. Neighbours are at most 15% farther than the nearest atom, or 28% once each distance is divided by the sum of the two covalent radii. atoms_near gives the x, y and z from the guest, in Å, of the atoms within 3.4 Å. Charges are Bader's.", "means_over_the_cells": {"solution_energy_eV": {"r²SCAN": -2.51, "PBEsol": -2.2, "RPBE": -1.8}, "activation_energy_of_permeation_eV": {"r²SCAN": -0.86, "PBEsol": -0.67, "RPBE": -0.34}, "activation_energy_of_diffusion_eV": {"r²SCAN": 1.65, "PBEsol": 1.53, "RPBE": 1.46}, "zero-point_terms_eV": {"r²SCAN": {"solution_energy": 0.04, "activation_energy_of_permeation": 0.02, "activation_energy_of_diffusion": -0.02}}, "log10_of_D_in_m²_per_s": {"25 °C": {"r²SCAN": -34.5, "PBEsol": -32.5, "RPBE": -31.3, "spread": 3.1}, "100 °C": {"r²SCAN": -28.9, "PBEsol": -27.3, "RPBE": -26.4, "spread": 2.5}, "400 °C": {"r²SCAN": -19.0, "PBEsol": -18.1, "RPBE": -17.6, "spread": 1.4}}, "log10_of_the_ideal_gas's_pressure_in_bar_that_half_fills_the_lowest_site": {"25 °C": {"r²SCAN": -75.0, "PBEsol": -64.6, "RPBE": -51.1, "spread": 24.0}, "100 °C": {"r²SCAN": -58.1, "PBEsol": -49.8, "RPBE": -39.0, "spread": 19.2}, "400 °C": {"r²SCAN": -28.3, "PBEsol": -23.7, "RPBE": -17.7, "spread": 10.6}}}, "methods_agree_on_the_sign_of": {"solution_energy": true, "activation_energy_of_permeation": true}, "methods'_spread_as_a_%_of_the_activation_energy_of_diffusion": 11, "by_cell": {"cell 1": {"search": "On the potential, 220 starts, 100 shakes of the lower sites and 245 rough paths gave sites at 140 places over 1 Å apart, and 25 saddles. No saddles were found to join 1 of the paths that were refined, which count by their highest points. In its further search for the lowest site, 500 starts had the guest in a host atom's place, and that atom in a hole beside it.", "solution_energy_eV": {"r²SCAN": -2.34, "PBEsol": -2.08, "RPBE": -1.66}, "activation_energy_of_permeation_eV": {"r²SCAN": -0.66, "PBEsol": -0.51, "RPBE": -0.11}, "activation_energy_of_diffusion_eV": {"r²SCAN": 1.68, "PBEsol": 1.57, "RPBE": 1.55}, "r²SCAN": {"lowest_site": {"neighbours_Å": "Ta 2.09, Ta 2.17, Ta 2.21, Ta 2.22", "charge_e": -0.85, "cell's_moment_μB": {"with_the_guest": 0.0, "glass_alone": 0.0}, "wavenumbers_per_cm": "308, 392, 432", "partial_volume_Å³": 8.3, "estimated_change_at_a_relaxed_volume_eV": -0.06, "host's_largest_move_Å": "Ta 0.50", "without_the_guest": "the glass relaxes back", "atoms_near": "Ta 1.93 -0.54 0.59; Ta -0.13 -1.61 -1.44; Ta -1.20 -1.38 1.25; Ta -0.13 2.21 0.21; Si -0.52 1.48 -2.39; Si -2.59 -1.47 -1.05; Ta -2.85 1.28 -0.84; Si 2.47 2.09 0.58; Ta -1.80 1.53 2.42"}, "highest_saddle": {"neighbours_Å": "Ta 2.08, Ta 2.11, Ta 2.16, Ta 2.63", "charge_e": -0.86, "cell's_moment_μB": {"with_the_guest": 0.0, "glass_alone": 0.0}, "wavenumbers_per_cm": "169i, 342, 527", "partial_volume_Å³": 8.7, "estimated_change_at_a_relaxed_volume_eV": -0.06, "host's_largest_move_Å": "Ta 0.40", "without_the_guest": "the glass relaxes back", "atoms_near": "Ta 1.90 -0.83 0.15; Ta -1.95 -0.56 -0.58; Ta 0.37 2.13 -0.05; Ta 0.33 -0.02 -2.61; Ta -0.09 0.59 2.67; Ta -0.36 -2.61 1.19; Si -2.32 1.63 0.81; Ta 0.64 -2.58 -1.45; Si -2.33 -1.19 2.05; Ta 2.52 1.51 1.63"}, "total_energies_over_the_lowest_site's_on_the_searches'_settings_eV": {"an_even_sample_of_the_places": [["5 Ta", 0.62], ["4 Ta", 0.99], ["4 Ta", 1.01], ["4 Ta", 1.38], ["4 Ta", 1.35], ["4 Ta", 1.38], ["4 Ta", 1.47], ["1 Si, 3 Ta", 1.91], ["4 Ta", 2.09], ["4 Ta", 2.21]], "one_period_of_the_chain": [{"from": "4 Ta", "site_eV": 1.17, "jump_Å": 1.3, "through": "4 Ta", "converged_saddle_eV": 1.51}, {"from": "4 Ta", "site_eV": 1.47, "jump_Å": 1.3, "saddle": "none on the potential"}, {"from": "4 Ta", "site_eV": 1.08, "jump_Å": 1.9, "through": "3 Ta", "top_eV": 1.49}, {"from": "5 Ta", "site_eV": 0.5, "jump_Å": 1.3, "saddle": "none on the potential"}, {"from": "4 Ta", "site_eV": 1.29, "jump_Å": 0.7, "through": "4 Ta", "top_eV": 1.41}, {"from": "4 Ta", "site_eV": 1.32, "jump_Å": 1.4, "through": "5 Ta", "top_eV": 1.27}, {"from": "5 Ta", "site_eV": 0.62, "jump_Å": 2.3, "through": "3 Ta", "top_eV": 1.21}, {"from": "5 Ta", "site_eV": 0.75, "jump_Å": 1.2, "through": "5 Ta", "top_eV": 1.01}, {"from": "6 Ta", "site_eV": 0.8, "jump_Å": 0.9, "through": "6 Ta", "top_eV": 0.8}, {"from": "5 Ta", "site_eV": 0.93, "jump_Å": 1.4, "through": "5 Ta", "top_eV": 0.97}, {"from": "4 Ta", "site_eV": 0.16, "jump_Å": 2.3, "through": "4 Ta", "top_eV": 0.88}, {"from": "5 Ta", "site_eV": 0.37, "jump_Å": 2.4, "through": "3 Ta", "top_eV": 1.57}, {"from": "4 Ta", "site_eV": 1.22, "jump_Å": 1.6, "through": "5 Ta", "converged_saddle_eV": 1.48}]}}}, "cell 2": {"search": "On the potential, 220 starts, 100 shakes of the lower sites and 432 rough paths gave sites at 142 places over 1 Å apart, and 59 saddles. No saddles were found to join 10 of the paths that were refined, which count by their highest points. In its further search for the lowest site, 500 starts had the guest in a host atom's place, and that atom in a hole beside it.", "solution_energy_eV": {"r²SCAN": -2.43, "PBEsol": -2.12, "RPBE": -1.73}, "activation_energy_of_permeation_eV": {"r²SCAN": -0.85, "PBEsol": -0.56, "RPBE": -0.37}, "activation_energy_of_diffusion_eV": {"r²SCAN": 1.58, "PBEsol": 1.55, "RPBE": 1.37}, "r²SCAN": {"lowest_site": {"neighbours_Å": "Ta 2.18, Ta 2.18, Ta 2.23, Ta 2.25", "charge_e": -0.85, "cell's_moment_μB": {"with_the_guest": 0.0, "glass_alone": 0.0}, "wavenumbers_per_cm": "309, 346, 386", "partial_volume_Å³": 7.5, "estimated_change_at_a_relaxed_volume_eV": -0.05, "host's_largest_move_Å": "Ta 0.53", "without_the_guest": "the glass relaxes back", "atoms_near": "Ta 0.22 -0.93 1.96; Ta -1.65 1.22 0.74; Ta 2.13 -0.03 -0.65; Ta -0.90 -1.87 -0.86; Si 0.77 1.97 -1.84; Si 1.54 -2.49 -0.03; Ta -0.60 0.05 -2.94; Si 0.43 1.41 2.64; Ta 0.80 2.97 0.46; Ta -2.51 -1.95 1.17"}, "highest_saddle": {"neighbours_Å": "Ta 2.10, Ta 2.11, Ta 2.47", "charge_e": -0.85, "cell's_moment_μB": {"with_the_guest": 0.0, "glass_alone": 0.0}, "wavenumbers_per_cm": "166i, 365, 378", "partial_volume_Å³": 11.6, "estimated_change_at_a_relaxed_volume_eV": -0.1, "host's_largest_move_Å": "Si 1.14", "without_the_guest": "the glass relaxes back", "atoms_near": "Ta 0.19 1.45 1.51; Ta 1.63 0.57 -1.20; Si -0.76 -2.32 -0.07; Ta -2.43 0.17 0.38; Ta -0.84 -1.29 -2.33; Ta -1.08 2.28 -1.34; Ta 2.15 -1.44 1.22; Ta 0.22 -0.99 3.15; Si 1.25 3.15 -0.05"}, "total_energies_over_the_lowest_site's_on_the_searches'_settings_eV": {"an_even_sample_of_the_places": [["3 Ta", 0.68], ["4 Ta", 0.55], ["5 Ta", 1.0], ["4 Ta", 0.95], ["4 Ta", 1.26], ["3 Ta", 1.44], ["1 Si, 3 Ta", 1.63], ["1 Si, 5 Ta", 2.0], ["4 Ta", 2.14], ["2 Si, 4 Ta", 3.04]], "one_period_of_the_chain": [{"from": "4 Ta", "site_eV": 1.17, "jump_Å": 2.0, "through": "1 Si, 3 Ta", "converged_saddle_eV": 1.53}, {"from": "4 Ta", "site_eV": 0.97, "jump_Å": 2.0, "through": "1 Si, 4 Ta", "converged_saddle_eV": 1.5}, {"from": "5 Ta", "site_eV": 1.16, "jump_Å": 0.2, "through": "5 Ta", "top_eV": 1.21}, {"from": "5 Ta", "site_eV": 1.19, "jump_Å": 1.1, "through": "5 Ta", "top_eV": 1.73}, {"from": "5 Ta", "site_eV": 1.61, "jump_Å": 1.2, "through": "5 Ta", "top_eV": 1.56}, {"from": "4 Ta", "site_eV": 0.89, "jump_Å": 2.3, "through": "4 Ta", "top_eV": 1.53}, {"from": "4 Ta", "site_eV": 0.27, "jump_Å": 0.0, "saddle": "none on the potential"}, {"from": "4 Ta", "site_eV": 0.17, "jump_Å": 0.9, "saddle": "none on the potential"}, {"from": "5 Ta", "site_eV": 0.6, "jump_Å": 1.4, "through": "4 Ta", "top_eV": 1.46}, {"from": "4 Ta", "site_eV": 1.18, "jump_Å": 2.3, "through": "3 Ta", "top_eV": 1.4}, {"from": "5 Ta", "site_eV": 0.29, "jump_Å": 1.9, "through": "4 Ta", "top_eV": 0.96}, {"from": "5 Ta", "site_eV": 0.59, "jump_Å": 1.9, "through": "4 Ta", "top_eV": 0.75}, {"from": "5 Ta", "site_eV": 0.08, "jump_Å": 1.5, "through": "4 Ta", "top_eV": 0.78}, {"from": "4 Ta", "site_eV": 0.8, "jump_Å": 0.1, "through": "4 Ta", "top_eV": 0.93}, {"from": "4 Ta", "site_eV": 0.99, "jump_Å": 0.9, "through": "5 Ta", "top_eV": 0.99}, {"from": "4 Ta", "site_eV": 0.88, "jump_Å": 1.7, "through": "3 Ta", "top_eV": 1.33}, {"from": "4 Ta", "site_eV": 0.82, "jump_Å": 1.2, "through": "4 Ta", "top_eV": 0.99}, {"from": "4 Ta", "site_eV": 0.58, "jump_Å": 1.2, "through": "3 Ta", "top_eV": 0.77}, {"from": "5 Ta", "site_eV": 0.41, "jump_Å": 1.8, "through": "5 Ta", "top_eV": 1.34}]}}}, "cell 3": {"search": "On the potential, 220 starts, 100 shakes of the lower sites and 216 rough paths gave sites at 138 places over 1 Å apart, and 22 saddles. No saddles were found to join 1 of the paths that were refined, which count by their highest points. In its further search for the lowest site, 500 starts had the guest in a host atom's place, and that atom in a hole beside it.", "solution_energy_eV": {"r²SCAN": -2.76, "PBEsol": -2.4, "RPBE": -2.0}, "activation_energy_of_permeation_eV": {"r²SCAN": -1.07, "PBEsol": -0.93, "RPBE": -0.53}, "activation_energy_of_diffusion_eV": {"r²SCAN": 1.69, "PBEsol": 1.47, "RPBE": 1.48}, "r²SCAN": {"lowest_site": {"neighbours_Å": "Ta 2.06, Ta 2.18, Ta 2.21, Ta 2.25", "charge_e": -0.83, "cell's_moment_μB": {"with_the_guest": 0.0, "glass_alone": 0.0}, "wavenumbers_per_cm": "300, 390, 503", "partial_volume_Å³": 9.9, "estimated_change_at_a_relaxed_volume_eV": -0.08, "host's_largest_move_Å": "Si 4.60", "without_the_guest": "the glass relaxes to another state, at -0.19 eV on the searches' settings", "atoms_near": "Ta -1.80 0.75 0.68; Ta -0.69 -0.17 -2.06; Ta 1.08 0.04 1.93; Ta 0.70 2.08 -0.50; Si 1.79 -2.08 0.53; Si 1.82 0.36 -2.17; Si -2.34 -1.98 0.26; Ta 3.24 0.10 0.02; Ta 1.34 -2.35 -1.99"}, "highest_saddle": {"neighbours_Å": "Ta 2.14, Ta 2.17, Ta 2.29, Ta 2.31", "charge_e": -0.86, "cell's_moment_μB": {"with_the_guest": 0.0, "glass_alone": 0.0}, "wavenumbers_per_cm": "133, 337, 404", "partial_volume_Å³": 8.7, "estimated_change_at_a_relaxed_volume_eV": -0.06, "host's_largest_move_Å": "Si 0.54", "without_the_guest": "the glass relaxes back", "atoms_near": "Ta -0.87 -0.52 -1.88; Ta 0.77 1.80 -0.93; Ta -1.12 0.03 2.00; Ta 0.11 -2.23 0.59; Si 1.47 -0.44 2.00; Ta 2.39 -1.06 -0.96; Si -2.96 0.14 0.12; Ta -1.83 2.44 -0.52"}, "total_energies_over_the_lowest_site's_on_the_searches'_settings_eV": {"an_even_sample_of_the_places": [["5 Ta", 0.97], ["4 Ta", 1.45], ["4 Ta", 1.6], ["4 Ta", 1.49], ["5 Ta", 1.81], ["5 Ta", 1.95], ["5 Ta", 2.34], ["1 Si, 3 Ta", 2.52], ["5 Ta", 2.88], ["4 Ta", 2.66]], "one_period_of_the_chain": [{"from": "4 Ta", "site_eV": 1.21, "jump_Å": 1.4, "through": "1 Si, 5 Ta", "converged_saddle_eV": 1.83}, {"from": "1 Si, 5 Ta", "site_eV": 1.85, "jump_Å": 1.9, "through": "4 Ta", "top_eV": 1.8}, {"from": "4 Ta", "site_eV": 1.13, "jump_Å": 1.9, "through": "5 Ta", "top_eV": 1.77}, {"from": "5 Ta", "site_eV": 0.97, "jump_Å": 1.7, "through": "3 Ta", "top_eV": 1.35}, {"from": "4 Ta", "site_eV": 1.33, "jump_Å": 2.1, "through": "3 Ta", "top_eV": 1.93}, {"from": "4 Ta", "site_eV": 1.11, "jump_Å": 0.7, "through": "6 Ta", "top_eV": 1.12}, {"from": "5 Ta", "site_eV": 1.03, "jump_Å": 1.4, "through": "4 Ta", "top_eV": 1.84}, {"from": "4 Ta", "site_eV": 1.66, "jump_Å": 0.8, "through": "5 Ta", "top_eV": 1.69}, {"from": "4 Ta", "site_eV": 1.56, "jump_Å": 1.4, "through": "4 Ta", "top_eV": 1.6}, {"from": "4 Ta", "site_eV": 1.45, "jump_Å": 0.8, "through": "4 Ta", "top_eV": 1.58}, {"from": "5 Ta", "site_eV": 1.5, "jump_Å": 0.6, "through": "5 Ta", "top_eV": 1.51}, {"from": "5 Ta", "site_eV": 1.45, "jump_Å": 2.1, "through": "4 Ta", "top_eV": 1.45}, {"from": "4 Ta", "site_eV": 0.9, "jump_Å": 1.1, "saddle": "none on the potential"}]}}}}, "doubts": ["Some of these results are doubtful; see the notes after them."], "notes_on_the_results": {"doubts": ["In cell 3, at the lowest site one of the host's Si atoms has moved 4.6 Å, to another place. The search can miss lower sites of that sort, and the way to this one wasn't calculated."]}, "run_times": ["r²SCAN relaxation of the glass alone, in VASP, 3 runs (100 atoms): 234 to 419 s each on 16 vCPUs (Intel Xeon).", "a map of the guest's sites and hops on the learned potential PET-MAD-S 1.6, 3 runs (101 atoms): 3,119 to 4,673 s each on 32 vCPUs (AMD EPYC, Intel Xeon).", "r²SCAN single points, relaxations and vibrations at the guest's sites, in VASP, 7 runs (101 atoms): 444 to 2,988 s each on 32 vCPUs (AMD EPYC).", "final r²SCAN single point without spin, in VASP, 13 runs (100 to 101 atoms): 949 to 2,886 s each on 32 vCPUs (AMD EPYC, Intel Xeon).", "final r²SCAN single point with spin, in VASP, 3 runs (100 atoms): 2,606 to 2,948 s each on 32 vCPUs (AMD EPYC, Intel Xeon).", "r²SCAN single points with and without spin, in VASP, 10 runs (100 to 101 atoms): 329 to 584 s each on 16 vCPUs (AMD EPYC, Intel Xeon).", "final PBEsol single point without spin, in VASP, 13 runs (100 to 101 atoms): 235 to 494 s each on 32 vCPUs (AMD EPYC, Intel Xeon).", "final RPBE single point without spin, in VASP, 13 runs (100 to 101 atoms): 318 to 578 s each on 32 vCPUs (AMD EPYC, Intel Xeon).", "r²SCAN relaxation of the glass with its guest taken out, in VASP, 8 runs (100 atoms): 404 to 937 s each on 16 vCPUs (AMD EPYC, Intel Xeon).", "r²SCAN single points, saddles and vibrations along the guest's chains of hops, in VASP, 3 runs (101 atoms): 3,420 to 6,877 s each on 32 vCPUs (AMD EPYC, Intel Xeon).", "the guest in the host's atoms' places, on the learned potential PET-MAD-S 1.6, 3 runs (101 atoms): 563 to 898 s each on 32 vCPUs (AMD EPYC, Intel Xeon).", "r²SCAN single points of the guest's gas or crystal, in VASP (2 atoms): 250 s on 16 vCPUs (Intel Xeon).", "PBEsol single points of the guest's gas or crystal, in VASP (2 atoms): 228 s on 16 vCPUs (AMD EPYC).", "RPBE single points of the guest's gas or crystal, in VASP (2 atoms): 241 s on 16 vCPUs (AMD EPYC)."]}